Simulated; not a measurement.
{"property": "capture of carriers at a defect's level", "host": "wurtzite GaN", "formula": "GaN", "space_group": "P6_3mc", "defect": "Ca on a site of Ga next to S on a site of N", "symbol": "Ca_Ga–S_N", "level": "(+1/0)", "series": ["Capture at the levels of Ca_Ga–S_N in wurtzite GaN", "Capture at the (+1/0) level of Ca_Ga in wurtzite GaN, alone and with a neighbouring defect", "Capture at the (+1/0) level of S_N in wurtzite GaN, alone and with a neighbouring defect"], "method": "Every value is calculated by DFT, and not measured, in our plane-wave PAW DFT code. Each is under its method's name: the screened hybrid HSE06; DD-r²SCAN, which is r²SCAN with a share of 1/ε∞ = 0.184 of unscreened exact exchange; the middle-range hybrid HISS; or plain r²SCAN, whose gap is too narrow. The cell has 156 sites, on r²SCAN's lattice, with one mean-value k-point and smooth cutoffs centred on 480 eV (HSE06 and HISS) and 510 eV (DD-r²SCAN and r²SCAN). Each charge's start came from a search of many sites, shapes and spins in r²SCAN and HSE06, on an earlier build. HSE06 relaxed those starts. To find two states that a downhill path joins, one charge's structure is then given the other charge and relaxed. Each method relaxed both states at those spins, and followed each along the line through the minima, with closed shells kept unpolarised. Lower electronic states were searched for at both minima's structures, and not at the other points. The points take a looser SCF tolerance than the default, which moved a test's energy by under 0.2 meV. Where the carrier leaves its orbital on the defect, the difference of the two curves is extended as a straight line. Levels have Kumagai and Oba's correction (Phys. Rev. B 89, 195205), and count from that method's own band edges. The ions beyond the cell are added, as a second vibration that a point charge displaces, to the relaxation energies, Huang–Rhys factors, light, barriers and cross-sections. Cross-sections follow Alkauskas, Yan and Van de Walle (Phys. Rev. B 90, 075202), on each method's anharmonic curves. All take HSE06's electron–phonon coupling with the bands within 26 meV of the edge, uncorrected for the cell's charge, and a point charge's Sommerfeld factor at HSE06's harmonic mean mass. That analysis is by our own code. There is no spin–orbit coupling, dispersion term, vibrational entropy or narrowing of the gap by vibrations.", "lab_check": {"result": "This kind missed most of the marks that were set before it was compared with measurements. Only its levels passed. The figures are HSE06's, mostly for Si, Ge and GaN, and no gate oxide or silicon nitride was checked.", "levels": "Passed in HSE06 and DD-r²SCAN, and missed in the other two. 55 of 57 were found, and missed by 0.13 eV on average (10% of the gap), and by up to 0.67. DD-r²SCAN's missed by 0.13, HISS's by 0.18 and r²SCAN's by 0.28. Differences within a host missed by 0.14 eV, which is 90% of their mean size, though those over 0.2 eV had the right sign in 93% of pairs. The only three in oxides (Ga₂O₃ and ZnO) were all about 0.4 eV too shallow (34 to 71% of their depth). HSE06's gaps of GaN and AlN are 8% too narrow, and the other hybrids' 5 to 16% too wide. Oxides' gaps may be further off.", "relaxation_energies": "Missed. 20 were too large by 0.17 eV on average (53% of the measured mean), as an offset and not a factor, and the other hybrids' were larger still. In GaN about 0.07 eV of that comes from how the measured ones are defined. Changes within a host were good to 28%, and those over 0.1 eV had the right sign in 96% of pairs. Ten phonon energies were 37% too low, largely as they leave out the ions beyond the cell.", "light": "Missed. All 16 energies were too low, by 0.45 eV on average (17%; DD-r²SCAN's missed by 12% and HISS's by 11%) and by up to 1.3 in ZnO, though changes over 0.2 eV within a host all had the right sign. Ten widths in GaN were within 11% on average, but their order was unreliable.", "cross_sections": "Missed badly. 30 of 44 got a value. The 16 that release under three times their relaxation energy were off by a median factor of 10, and by up to 10⁵. The other 14 were off by a median factor of about 6,000, and by up to 10¹⁰ or more, nearly all too low, as were all 7 at attractive centres.", "barriers": "Missed. The cross-sections' own had a value for only 11, which missed by 0.02 eV on average, or as much as their size. Of the 16 classical barriers on the curves, 8 were under 0.1 eV, and the rest were 0.12 to 2.3 eV. So a high barrier or a small cross-section here doesn't show that the real capture is slow."}, "known_error": "A random sample, of 69 levels of 25 defects, was repeated in HSE06 in a cell about twice as large, at one k-point. In gaps over 2 eV the levels moved by 0.3% of the gap on average, the relaxation energies by 1.5% of their mean and the barriers by 5% of theirs. In narrower gaps those were 1.3%, 7% and 27%, the last mostly in a few cases. Cross-sections typically moved under twofold, but at worst by over 10⁵ (in Ge). By the later, fuller set of those repeats, about one in nine distances between the minima, and one in seven Huang–Rhys factors, moved by 10% or more. Searching 26 crossings in all coordinates changed their barriers by about 20% of their mean, and lowered 5 by over 0.1 eV. In a small cell, VASP's HSE06 repeated 172 sums of the two relaxation energies to 0.3% of their mean in the wider gaps, and to 0.5% in the narrower. In one more it ended in another electronic state, and was 55% higher. A barrier that rests on an extended curve is rough. Searching 61 defects again, with three times the random moves, found a lower state at 7 of their 183 stable charges (4%).", "definitions": "Q is the mass-weighted distance along the straight line from the higher charge's minimum (x = 0) to the lower's (x = 1). A charge's relaxation energy is its energy at the other's structure above its own minimum. Its phonon energy is from the cell's curvature along Q about that minimum, and its Huang–Rhys factor counts the phonons in its relaxation. A barrier on the curves is the least classical energy at which the two states meet, with the carrier at its band's edge. Tunnelling or a crossing off the line can make a real activation energy far lower, and a repulsive centre's field adds to it. Marcus's is (released − λ)²/4λ, for the mean relaxation energy λ, where the two are within twofold. A capture is inverted if it releases more than the final charge's relaxation energy. Light's energies are vertical ones, between the level and that band's edge. They're given where they lie in the gap and both charges keep the carrier on the defect, and don't show that it glows. A width is at half height, for a Gaussian. It takes one vibration along the line for all those in the cell, and so is narrower than they would give wherever soft and stiff ones both take part. A cross-section is for direct capture by many phonons alone, into one final structure, and is the coefficient over √(3kT/m), with the density-of-states mass. It leaves out capture through excited or hydrogen-like states, other vibrations, Auger capture and light, so a real one can be far larger. The carrier is taken to be in its band, though many oxides trap holes by themselves. A host's atom between the sites, with an empty site beside it, has sometimes just swung aside by about 1 Å, with its bonds whole. A small v is a vacancy.", "notes_with_values_in_HSE06_unless_they_name_another_method": ["Some of these results are doubtful; see the notes after them."], "band_gap_eV": {"HSE06": 3.21, "DD-r²SCAN": 3.69, "HISS": 4.06, "r²SCAN": 2.36}, "level_above_valence_band_eV": {"HSE06": 0.28, "DD-r²SCAN": 0.57, "HISS": 0.63, "r²SCAN": -0.04}, "distance_between_the_minima_u½Å": {"HSE06": 1.89, "DD-r²SCAN": 1.94, "HISS": 2.01, "r²SCAN": 1.13}, "longest_move_of_an_atom_Å": {"HSE06": 0.12, "DD-r²SCAN": 0.13, "HISS": 0.14, "r²SCAN": 0.08}, "part_of_each_relaxation_energy_from_ions_beyond_the_cell_eV": 0.14, "states": [{"charge": 1, "net_spin_μB": 1, "structure_in_HSE06": "One Ca lies 0.61 Å from a 4-fold site of Ga, with 4 N at 2.18 to 2.53 Å and 1 S at 2.53 Å. One S lies on a 4-fold site of N, with 3 Ga at 2.23 to 2.24 Å and 1 Ca at 2.53 Å. Those two atoms are 2.53 Å apart.", "relaxation_is_a_rough_one_from_an_extended_curve_in": "r²SCAN", "relaxation_energy_eV": {"HSE06": 0.45, "DD-r²SCAN": 0.53, "HISS": 0.68, "r²SCAN": 0.22}, "phonon_energy_meV": {"HSE06": 30, "DD-r²SCAN": 31, "HISS": 33, "r²SCAN": 22}, "Huang_Rhys_factor": {"HSE06": 12.0, "DD-r²SCAN": 14.0, "HISS": 18.0, "r²SCAN": 4.8}}, {"charge": 0, "net_spin_μB": 0, "structure_in_HSE06": "One Ca lies 0.57 Å from a 4-fold site of Ga, with 4 N at 2.19 to 2.56 Å and 1 S at 2.53 Å. One S lies on a 4-fold site of N, with 3 Ga at 2.23 Å and 1 Ca at 2.53 Å. Those two atoms are 2.53 Å apart.", "relaxation_energy_eV": {"HSE06": 0.62, "DD-r²SCAN": 0.67, "HISS": 0.75, "r²SCAN": 0.29}, "phonon_energy_meV": {"HSE06": 34, "DD-r²SCAN": 35, "HISS": 37, "r²SCAN": 32}, "Huang_Rhys_factor": {"HSE06": 16.0, "DD-r²SCAN": 17.0, "HISS": 18.0, "r²SCAN": 6.3}}], "electron_capture": {"reaction": "Ca_Ga–S_N(+1) + e⁻ → Ca_Ga–S_N(0)", "centre": "attractive", "energy_released_eV": {"HSE06": 2.93, "DD-r²SCAN": 3.13, "HISS": 3.42, "r²SCAN": 2.41}, "barrier_rests_on_an_extended_curve_in": "r²SCAN", "Marcus's_barrier_eV": {"HSE06": "over 2.5", "DD-r²SCAN": "over 2.5", "HISS": "over 2.5", "r²SCAN": "over 2.5"}, "emitted_light_eV": {"HSE06": 2.31, "DD-r²SCAN": 2.46, "HISS": 2.67, "r²SCAN": 2.11}, "its_width_at_0_K_eV": {"HSE06": 0.41, "DD-r²SCAN": 0.42, "HISS": 0.44, "r²SCAN": 0.33}, "absorbed_light_that_frees_the_carrier_eV": {"DD-r²SCAN": 3.66}, "doubts_on_the_cross_section": "In HSE06 the capture releases over three times its relaxation energy, where one vibration gives far too little, and other routes usually take over. The coupling along the line is very weak, as it is where symmetry forbids it, so other vibrations, or a band just past the edge, may carry the capture. An attractive centre often captures much faster through its hydrogen-like states.", "direct_multiphonon_cross_section_at_300_K_cm²": {"HSE06": "under 1e-24", "DD-r²SCAN": "under 1e-24", "HISS": "under 1e-24", "r²SCAN": "under 1e-24"}, "in_HSE06": {"coupling_eV_per_u½Å": 0.0017, "coupling_taken_at": "Ca_Ga–S_N(+1)", "Sommerfeld_factor_at_300_K": 7.4}}, "hole_capture": {"reaction": "Ca_Ga–S_N(0) + h⁺ → Ca_Ga–S_N(+1)", "centre": "neutral", "energy_released_eV": {"HSE06": 0.28, "DD-r²SCAN": 0.57, "HISS": 0.63, "r²SCAN": -0.04}, "barrier_rests_on_an_extended_curve_in": "HSE06 and DD-r²SCAN", "barrier_on_the_curves_eV": {"HSE06": 0.03, "DD-r²SCAN": 0.0, "HISS": 0.0, "r²SCAN": 0.09}, "Marcus's_barrier_eV": {"HSE06": 0.03, "DD-r²SCAN": 0.0, "HISS": 0.0, "r²SCAN": 0.09}, "absorbed_light_that_frees_the_carrier_eV": {"HSE06": 0.9, "DD-r²SCAN": 1.23, "HISS": 1.39, "r²SCAN": 0.25}, "direct_multiphonon_cross_section_at_300_K_cm²": {"HSE06": 1.2e-14, "DD-r²SCAN": 3.1e-14, "HISS": 2.8e-14, "r²SCAN": 3.3e-16}, "its_range_among_the_hybrids_in_decades": 0.4, "in_HSE06": {"coupling_eV_per_u½Å": 0.047, "coupling_taken_at": "Ca_Ga–S_N(+1)", "Sommerfeld_factor_at_300_K": 1.0, "coefficient_at_300_K_cm³_per_s": 1.2e-07, "cross_section_cm²": {"150 K": 1.7e-14, "450 K": 9.5e-15}, "its_activation_energy_near_300_K_eV": -0.01}}, "agreement_between_methods": {"the_level_lies": {"in the gap's lower half": "HSE06, DD-r²SCAN and HISS", "outside the gap": "r²SCAN"}, "the_lower_barrier_on_the_curves_is": {"the hole's": "HSE06, DD-r²SCAN, HISS and r²SCAN"}, "the_electron's_capture_is": {"inverted": "HSE06, DD-r²SCAN, HISS and r²SCAN"}, "the_hole's_capture_is": {"not inverted": "HSE06, HISS and r²SCAN", "inverted": "DD-r²SCAN"}, "range_of_λ_among_the_hybrids_as_percent_of_its_mean": 29}, "atoms_in_HSE06": {"orbital_that_takes_the_carrier": "By Löwdin's projections at x = 0.5 and one k-point, which can make like atoms differ, it has 59% on N3 (mostly p), 6% on N7 (mostly p) and 6% on N6 (mostly p), and 7% on the half of the atoms that is furthest from the defect.", "bonds_and_near_distances_that_change_most_Å_from_+1_to_0": ["Ga4–N3 2.017 → 1.907", "N3–Ga6 1.950 → 1.877", "Ga5–N3 1.950 → 1.878", "N4–Ga4 1.967 → 2.016", "N4–Ca1 2.528 → 2.562", "Ga6–N5 1.935 → 1.969"], "columns": "atom | place at x = 0, in Å from the defect's middle | move to x = 1, in Å | moments at x = 0 and 1, in μB | Bader charges likewise", "nearest_atoms": ["Ca1 | -0.03 -0.02 -1.26 | 0.07 0.04 0.03 | 0.06 0.00 | 1.43 1.43", "S1 | 0.03 0.02 1.26 | 0.01 0.01 0.03 | 0.00 0.00 | -1.11 -1.11", "N1 | 1.89 -1.03 -1.40 | 0.04 -0.03 -0.01 | 0.01 0.00 | -1.73 -1.74", "N2 | 0.05 2.15 -1.40 | -0.01 0.05 -0.01 | 0.01 0.00 | -1.73 -1.74", "N3 | -1.95 -1.12 -1.45 | 0.10 0.06 0.03 | 0.66 0.00 | -1.32 -1.74", "Ga2 | 0.04 2.13 2.02 | 0.00 0.01 0.00 | 0.00 0.00 | 1.63 1.62", "Ga3 | 1.87 -1.02 2.01 | 0.00 -0.01 0.00 | 0.00 0.00 | 1.63 1.62", "N4 | 0.04 0.03 -3.79 | 0.01 0.01 0.00 | 0.01 0.00 | -1.70 -1.70", "Ga4 | -1.64 -0.94 -3.44 | -0.01 -0.01 0.12 | 0.01 0.00 | 1.66 1.66", "N5 | -3.21 0.03 1.30 | 0.00 0.00 -0.01 | 0.00 0.00 | -1.68 -1.68", "Ga5 | -1.59 -2.85 -0.64 | -0.01 0.09 -0.04 | 0.02 0.00 | 1.68 1.69", "Ga6 | -3.27 0.06 -0.63 | 0.06 -0.06 -0.05 | 0.02 0.00 | 1.68 1.69", "N6 | -3.18 -3.69 -1.31 | 0.00 -0.02 0.01 | 0.05 0.00 | -1.66 -1.69", "N7 | -4.79 -0.91 -1.31 | -0.02 0.01 0.01 | 0.06 0.00 | -1.66 -1.69"]}, "curves_in_HSE06": {"columns": "x | Q in u½Å | the cell's energy in eV above its own minimum, of Ca_Ga–S_N(+1) | of Ca_Ga–S_N(0). Brackets mark a point that the curve leaves out, as one charge's electrons are changing their state there or before it, and a dash one that wasn't obtained.", "points": ["-2.63 | -4.97 | 2.584 | 5.362", "-1.90 | -3.60 | 1.389 | 3.599", "-1.24 | -2.34 | 0.596 | 2.229", "-0.61 | -1.16 | 0.146 | 1.202", "0.00 | 0.00 | 0.000 | 0.480", "0.25 | 0.47 | 0.024 | 0.274", "0.50 | 0.95 | 0.091 | 0.123", "0.75 | 1.42 | 0.194 | 0.031", "1.00 | 1.89 | (0.310) | 0.000", "1.53 | 2.90 | (0.496) | 0.147", "2.07 | 3.91 | – | 0.609", "2.61 | 4.93 | – | 1.408", "3.16 | 5.99 | – | 2.606"]}, "host_crystal": {"primitive_cell_Å": ["3.1839 0.0000 0.0000", "-1.5920 2.7574 0.0000", "0.0000 0.0000 5.1846"], "supercell_matrix": [[3, -1, 1], [-2, -3, 2], [1, -2, -2]], "nearest_image_Å": 12.6, "means_over_directions_in_r²SCAN": {"optical_permittivity": 5.43, "static_permittivity": 9.95, "mean_longitudinal_optical_phonon_meV": 91}, "masses_of_one_band_and_valley_in_HSE06": {"electron": {"density_of_states": 0.2, "harmonic_mean": 0.2}, "hole": {"density_of_states": 1.4, "harmonic_mean": 0.51}}}, "notes_on_the_results": {"notes_with_values_in_HSE06_unless_they_name_another_method": ["In HSE06 and DD-r²SCAN the carrier changes its orbital on the defect between the minima. The curves keep to one orbital, so barriers beyond that change are less sure.", "In r²SCAN the level lies outside the gap, so one of the two charges would give up its carrier to a band."]}, "run_times": ["HSE06 relaxation and search for lower electronic states in our DFT code, 3 runs (156 atoms): 23 to 28 s each on one H100.", "HSE06 in our DFT code: both charges' relaxations, the points of both curves, and the searches for lower electronic states (156 atoms): 180 s on one H100.", "HSE06 relaxation of the perfect supercell, and band edges in the primitive cell, in our DFT code (156 atoms): 19 s on one H200.", "HSE06 electron–phonon couplings with the band edges in our DFT code (156 atoms): 118 s on one H100.", "DD-r²SCAN in our DFT code: both charges' relaxations, the points of both curves, and the searches for lower electronic states (156 atoms): 191 s on one H100.", "DD-r²SCAN relaxation of the perfect supercell, and band edges in the primitive cell, in our DFT code (156 atoms): 17 s on one H200.", "HISS in our DFT code: both charges' relaxations, the points of both curves, and the searches for lower electronic states (156 atoms): 262 s on one H100.", "HISS relaxation of the perfect supercell, and band edges in the primitive cell, in our DFT code (156 atoms): 28 s on one H200.", "r²SCAN in our DFT code: both charges' relaxations, the points of both curves, and the searches for lower electronic states (156 atoms): 815 s on 32 vCPUs (AMD EPYC 9755).", "r²SCAN relaxation of the perfect supercell, and band edges in the primitive cell, in our DFT code (156 atoms): 12 s on one H200."]}